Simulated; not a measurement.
{"formula": "BaIn2SnBi2", "space_group": "Pmc2_1", "property": "plasma frequency and Fermi velocity", "method": {"name": "r²SCAN+rVV10", "program": "The DFT code and BoltzTraP2 26.3.1", "known_error": "In our tests on 28 metals, its plasma frequencies missed the measured ones by 13% in the median and were mostly too high, most of all in the magnets Fe and FeSn, at 1.7 and 2.6 times the measured."}, "notes": ["BoltzTraP2 interpolated the bands from 1610 irreducible k-points. The sums over the Fermi surface are at 300 K, without spin–orbit coupling. The plasma frequency is Drude's, unscreened. All electrons are taken to have one mean free path λ, which isn't calculated. Correlations that make electrons heavier are left out."], "structure": {"cell": {"a": 5.052, "b": 9.857, "c": 8.081}, "sites": [["Ba", "2a", 0, 0.0925, 0], ["In", "2a", 0, 0.3346, 0.3234], ["In", "2b", 0.5, 0.4176, 0.0427], ["Sn", "2b", 0.5, 0.182, 0.6893], ["Bi", "2a", 0, 0.3685, 0.693], ["Bi", "2b", 0.5, 0.1326, 0.3105]], "relaxed_in": "r²SCAN+rVV10", "starting_structure": "a calculated one from the Alexandria database"}, "values": {"plasma_frequency_eV": 2.3, "rms_fermi_velocity_1e5_m_per_s": 4.25, "resistivity_times_mean_free_path_1e-16_ohm_m2": 42.3, "lowest_plasma_frequency_eV": 2.03, "highest_plasma_frequency_eV": 2.64, "resistivity_times_mean_free_path_along_best_axis_1e-16_ohm_m2": 31.1, "resistivity_times_mean_free_path_along_worst_axis_1e-16_ohm_m2": 54.2}, "ground_state": {"method": "r²SCAN+rVV10", "program": "dft", "energy_above_hull_meV_per_atom": 154, "magnetic_order": "none"}, "notes_on_the_results": {"notes": ["The plasma frequency is 2.64 eV along a, 2.19 along b and 2.03 along c, with a root mean square of 2.30. On their own k-mesh, these sums have 0.38 states per eV and atom at the Fermi level.", "The resistivity times λ is 31.1 × 10⁻¹⁶ Ω m² along a, 49.1 along c and 54.2 along b, with a harmonic mean of 42.3."]}, "run_times": {"this_property": ["r²SCAN+rVV10 single point with band energies, 9 runs (12 atoms, 108 k-points): from 10 s (bands at 45 k-points) to 3.0 min (bands at 648 k-points) on 16 vCPUs, summing to 9.3 min.", "BoltzTraP2, band interpolation and Boltzmann transport, 5 runs (12 atoms): from 2 s (5 bands, 45 irreducible k-points) to 13 s (6 bands, 1,610 irreducible k-points) on 4 vCPUs (Intel Xeon), summing to 25 s.", "Together these used 2.5 vCPU-hours."]}}